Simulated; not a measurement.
{"formula": "Ru7IrO16", "space_group": "Immm", "property": "core-level shift in X-ray photoemission", "of": {"line": "Ir 4f", "reference": "iridium, in space group 225"}, "method": {"name": "r²SCAN without spin–orbit coupling, with a core electron lifted to the Fermi level on one atom in a supercell of 96 atoms, and the valence electrons relaxed (ΔSCF). Our own script subtracts the reference crystal's result", "program": "VASP 6.6.1", "known_error": "Our only tests on magnets were ten lines of Fe, Co, Ni, NiO, Co₃Sn₂S₂, CuBi₂O₄ and VN (to which r²SCAN gives moments), of which divalent Cu's lay 1.5 eV below the measured one, and the others from 0.7 below to 0.4 above, while in ionic oxides without moments most lines were about 1 eV too high."}, "notes": ["A positive shift is a higher binding energy than the reference's. The initial-state part is from the level's depth in the ground state, and the screening part is positive where the hole is screened less well than in the reference. Satellites, vibrations and surfaces are left out.", "The level's depth is from the crystal's own cell, and the screening part from two runs of the supercell with the same settings, with the hole and without. There the hole's atom is a species of its own, and the others may have softer PAW files.", "The reference was calculated at its measured structure.", "The remaining notes are on the crystal's structure and ground state.", "Without a U, r²SCAN can turn an insulating oxide or halide with moments into a metal.", "The magnetic orders were compared without spin–orbit coupling, which is strong on Ru, and can change which is lowest.", "r²SCAN can give a metal moments that are too large, or that the real one lacks, and can choose the wrong order."], "caution": "Some of these results are doubtful; see the notes after them.", "values": {"binding_energy_from_the_fermi_level_eV": 61.44, "binding_energy_shift_eV": 0.64, "initial_state_part_eV": 0.51, "screening_part_eV": 0.13, "counted_from": "the Fermi level", "reference_counted_from": "the Fermi level"}, "structure": {"cell": {"a": 6.351, "b": 6.353, "c": 12.48}, "sites": [["Ru", "2a", 0, 0, 0], ["Ru", "4i", 0, 0, 0.2495], ["Ru", "4j", 0.5, 0, 0.1246], ["Ru", "4j", 0.5, 0, 0.3746], ["Ir", "2c", 0.5, 0.5, 0], ["O", "4e", 0.3042, 0, 0], ["O", "4f", 0.1944, 0.5, 0], ["O", "8l", 0, 0.1956, 0.1251], ["O", "8l", 0, 0.1943, 0.3746], ["O", "8m", 0.3055, 0, 0.2497]], "relaxed_in": "r²SCAN", "starting_structure": "an ordered model of a disordered alloy, made by putting other elements into a structure from the Materials Project or the Crystallography Open Database and relaxing it with the learned potential PET-OMat"}, "ground_state": {"method": "r²SCAN", "program": "our DFT code", "energy_above_hull_meV_per_atom": 0, "magnetic_order": "ferrimagnetic"}, "notes_on_the_results": {"notes": ["The spins were started in the crystal's ferrimagnetic order. The reference, iridium, is calculated with no moments allowed, so any shift includes what the moments themselves do.", "A magnetic oxide or halide that has no gap here may be a false metal, whose orbitals can rearrange throughout the supercell once the hole lowers the symmetry, and so make the hole too cheap. A cell of 48 atoms gives the same cost within 0.1 eV, which shows no sign of such a rearrangement. It doesn't tell whether the real crystal has a gap."]}, "run_times": {"this_property": ["VASP, r²SCAN ground state with its core levels, 2 runs: 13 s (1 atom, 24×24×24 k-mesh) and 22 min (24 atoms, 360 k-points, spin-polarised) on 16 vCPUs (AMD EPYC).", "VASP, r²SCAN ΔSCF core-level binding energy from a ground state and a core-hole run, 3 runs: from 4.0 min (27 atoms, 4×4×4 k-mesh) to 1.7 h (96 atoms, 32 k-points, spin-polarised) on 16 vCPUs, summing to 2.1 h.", "Together these used 39 vCPU-hours.", "Its runs, timed or not, include those on its reference."]}}